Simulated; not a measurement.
{"formula": "RbLiNpTe3", "space_group": "Cmcm", "property": "band gap", "method": {"name": "HSE06, without phonons or spin–orbit coupling", "program": "our DFT code", "known_error": "We have no test on such magnets, and in our tests on four magnetic dioxides of actinides HSE06 missed the measured gap by 0.3 eV on average."}, "notes": ["Whether the gap is direct is judged in the zone of the magnetic cell, which is twice as large as the crystal's primitive cell and folds its bands.", "Spin–orbit coupling, which is left out, splits a partly filled f shell, and may change this gap markedly.", "The remaining notes are on the crystal's structure and ground state.", "A partly filled 5f shell has several states in r²SCAN, and a calculation can end in one that is up to 0.1 eV per atom above the lowest, with another gap and another ranking of the magnetic orders.", "The ground state's moments on neptunium are the spins alone, without the orbital moments that spin–orbit coupling brings. The real moments on neptunium, and their order, may be quite different, or they may vanish.", "r²SCAN+rVV10 can choose the wrong magnetic order, or give one to a crystal that really has none."], "caution": "The crystal's structure or ground state is in some doubt; see the notes after the results.", "structure": {"cell": {"a": 4.514, "b": 15.403, "c": 11.692}, "sites": [["Rb", "4c", 0, 0.2552, 0.25], ["Li", "4c", 0, 0.54, 0.25], ["Np", "4a", 0, 0, 0], ["Te", "4c", 0, 0.9408, 0.25], ["Te", "8f", 0, 0.3699, 0.5483]], "relaxed_in": "r²SCAN+rVV10", "starting_structure": "a calculated one from the Open Quantum Materials Database"}, "values": {"band_gap_eV": 1.47, "gap_type": "direct", "least_direct_gap_eV": 1.47, "band_gap_with_spin_orbit_eV": null}, "ground_state": {"method": "r²SCAN+rVV10", "program": "our DFT code", "energy_above_hull_meV_per_atom": 36, "band_gap_eV": 0.95, "band_gap_with_spin_orbit_eV": 0.78, "magnetic_order": "antiferromagnetic"}, "repeats": [{"of": "relaxation and ground state", "report": ["Where the record gives no value, any figure that this repeat has for it isn't a value either.", "VASP relaxed RbLiNpTe₃ again in r²SCAN+rVV10, from our DFT code's structure but with its own starting spins, with VASP's own PAW files and energies of the elements. Our DFT code's values are in brackets.", "It has space group Cmcm, with a = 4.513 Å (4.514 Å), b = 15.408 Å (15.403 Å), c = 11.773 Å (11.692 Å), and no atom shifted by more than 0.037 Å within the cell.", "Formation energy: −1.225 eV per atom (−1.223).", "Volume: 34.11 Å³ per atom (33.88).", "Gap in HSE06: 0.00 eV (1.47).", "Gap in r²SCAN+rVV10: 0.23 eV (0.95).", "Net moment: 3.00 μB per formula unit (0.00).", "Largest site moment: 3.27 μB (3.31).", "Magnetism: ferromagnetic, with a net moment of 3.00 μB per formula unit (μ₀M = 0.171 T). The pairs that Te bridges at over 140° are Np–Te–Np at 5.89 Å (147°). The moments within atomic spheres, whose radii are about 0.4 of each atom's shortest bond and so grow with it, are Np 3.27, Te1 −0.07, Te2 −0.09 μB.", "This is the lowest state found from nine collinear starts. On the structure relaxed from parallel spins, rougher runs with fewer k-points give the states these energies in meV per Np, by the share of Np–Np pairs that are opposed: parallel, 0; none at 4.51 Å, half at 5.89 Å and all at 8.03 Å, +6.0; none at 4.51 Å, half at 5.89 Å and none at 8.03 Å, +8.7; none at 4.51 Å, all at 5.89 Å and all at 8.03 Å, +13.3. With the full k-points, and relaxed only where that promised a gain, the best other state of short period (none at 4.51 Å, all at 5.89 Å and all at 8.03 Å) lies 12.8 meV per Np higher. An order that turns over less often, as with two layers up and two down, or unevenly, as with one spin in four, lies closer to parallel spins, at +5.0 meV per Np with the full k-points, but isn't counted as the best other state. At least one more order whose period is longer than the shortest in its direction lies closer too, and isn't counted either. The list leaves out further states, from +14.8 up."], "run_times": {"this_calculation": ["The learned potential PET-OMat, finite-difference Hessian to precondition DFT's relaxation, 2 runs: 8 s (24 atoms) and 12 s (12 atoms) on 4 vCPUs (AMD EPYC)."]}}], "notes_on_the_results": {"notes": ["HSE06 with spin–orbit coupling isn't set up here for magnets. The change that the coupling makes in r²SCAN+rVV10 would leave a gap of 1.29 eV, but what it does to this partly filled shell there needn't hold in HSE06.", "The remaining notes are on the crystal's structure and ground state.", "The ground state's band edges weren't searched for again with spin–orbit coupling, so its gap with that may be too wide."]}, "run_times": {"this_property": ["Our DFT code, HSE06 single point with band energies (24 atoms, 12 k-points, bands at 8 k-points, spin-polarised): 23 min on 32 vCPUs (Intel Xeon).", "Our DFT code, PBEsol+U single point, 2 runs (24 atoms, 4 k-points, spin-polarised): 37 s to 14 min each on 4 vCPUs (Intel Xeon).", "Our DFT code, PBEsol+U search for the lowest filling of the orbitals (24 atoms, 4 k-points, spin-polarised, light settings): 11 min on 4 vCPUs (Intel Xeon).", "Our DFT code, HSE06 single point with band energies, with its SCF unconverged, 2 runs (24 atoms, 12 k-points, bands at 8 k-points, spin-polarised): 7.9 to 15 min each on 32 vCPUs (Intel Xeon).", "Together these used 26 vCPU-hours."]}}